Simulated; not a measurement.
{"defect": "a dangling bond on Si, backed by three Si", "passivant": "H", "place": "1.0 Å into the Si from interface 2, Si(001) under Si₂N₂O", "stack": "Si₂N₂O on Si(001)", "series": ["one dangling bond's passivants (at H120, a dangling bond on Si, backed by three Si) in a stack of Si₂N₂O on Si(001), by the passivant", "H on the dangling bonds in a stack of Si₂N₂O on Si(001)"], "model": "The clean cell has 244 atoms and is 11.5 × 11.5 Å in the plane. It repeats 18 Å of Si and 10 Å of amorphous Si₂N₂O, with no vacuum. In the plane the Si has r²SCAN's lattice constant (a = 5.444 Å). The film is one small, fully bonded network of about 2.9 g/cm³, which stands in for the glass. The channel's atoms with one, two and three bonds to O or N number 2, 6 and 1 at interface 1, and 2, 6 and 1 at interface 2. The cell is one of 48 networks that were annealed by switching bonds under a model of springs, with eight H atoms on chosen sorts of site. The learned potential PET-MAD relaxed the lowest, and r²SCAN chose among eight for a low energy, a clean gap, a small field in the channel and a usual density. The first choice broke bonds as it aged, and this is a later one. The cell was aged until 47 anneals and pushes with PET-MAD proposed nothing that r²SCAN put 0.01 eV lower. r²SCAN then relaxed its atoms and its period. A real interface has many local structures, and this is only one.", "method": "Plane-wave PAW DFT in our DFT code, with waves that fade out about a cutoff of 510 eV and end at 561, the one k-point (¼, ¼, ¼) and 0.01 eV of Gaussian smearing. The meta-GGA r²SCAN and the screened hybrid HSE06 each relaxed all the atoms, at a fixed lattice. The learned potential PET-MAD, which knows no charge, relaxed 12 starts of the bare defect and 13 with the passivant, and proposed their forms. Rough neutral single points, and then the relaxed states' orbitals, suggested which charges could be stable with the Fermi level between about -1.6 and 2.7 eV on HSE06's scale below. No charge past ±4 was tried, nor past ±2 in a cell that differs from the clean one only by an O atom or an added H. r²SCAN relaxed the likeliest forms, and any that were built by rule, with the charge +1, 0 or −1 when bare and 0 with the passivant. In each charge that the passivated one held, it also relaxed any new form among the lowest two that another learned potential found from those forms and 32 or more distortions. HSE06 relaxed the lowest of them, and further starts. Each charge's lowest state was then solved again with a free spin and a search for lower electronic states. A charge counts only if it stays at the defect, and its periodic images are removed by this study's own solution of Komsa and Pasquarello's model for layered dielectrics. The single points are only of the charges that HSE06 holds. So small a cell can't show a shallow level. A layer's band edges are calculated apart, in the same functional on a k-mesh, and lined up by the potential at its inner atoms. They are the bulk material's, and lack a thin layer's confinement, though a monolayer's are those of the lone sheet. A crystal's have r²SCAN's shift from spin–orbit coupling, which nothing else has, and a glass's lie in the tails of its bands. No energy has vibrations or temperature.", "known_errors": "Against 10 measured activation energies of H₂'s reaction with dangling bonds and of the H's loss, with zero-point terms, HSE06 was 0.35 eV off on average (16% of their size). That missed our marks, but beat predicting no change between like cases. The others' mean misses were: HISS 0.36 eV (17%), r²SCAN 0.39 eV (18%). At the Si and Ge of a channel, its barriers counted from H₂ in the gas were on average 0.33 eV too low (21%), and its energies to free an H atom 0.48 eV too high (18%). Some of the measured barriers count from H₂ dissolved in the oxide, which could move that first error by 0.1 eV (6%) either way. Those are all in Si, SiGe, SiC or SiO₂, and no other material's, passivant's or step's energy was checked. r²SCAN's anharmonic X–H stretches were on average 2.6% from 12 measured ones, some of them on free surfaces. That failed our check, as it did no better between like cases than predicting no change. Against 10 measured levels of dangling bonds at Si and SiC under SiO₂, HSE06 was 0.58 eV off on average (28% of the gap). That failed our check, as it did no better between like cases than predicting no change. On Si its +1/0 levels were on average 0.31 eV too low (28%), and its 0/−1 levels 0.13 eV too high (12%). On SiC those of a C adatom over a second-layer C, which may not be the measured centre, were 2.01 eV too high (62%). Against 46 measured levels of main-group defects in bulk crystals, placed in the middle of such stacks' channels, HSE06 gave a value for 43, and was 0.13 eV off on average (7% of the gap). That missed our marks, but beat predicting no change between like cases. Against 24 measured levels of transition metals placed likewise, HSE06 was 0.18 eV off on average (13% of the gap). That passed our check. Against 9 measured levels in insulators, which are less surely assigned, HSE06 gave a value for 7, and was 0.54 eV off on average (8% of the insulator's calculated gap), mostly too low. That missed our marks, but beat predicting no change between like cases. Against 36 measured valence offsets at insulators, HSE06 was 0.73 eV off on average (36% of their size), mostly too low. That missed our marks, but beat predicting no change between like cases. HSE06's isotropic hyperfine couplings were a median of 22% from 9 measured ones. That missed our marks, but beat predicting no change between like cases. A 4×4 k-mesh moved r²SCAN's formation energies of seven defects by up to 0.03 eV (about 1%) in a stack on Si that is 12 Å wide, and a Si vacancy's by 0.18 eV (about 5%) in one of 11 Å. The search for forms had one round unless the method says two, and it can miss a lower one, above all in a glass. After one round, a harder search put some charge over 0.1 eV lower in r²SCAN in 18 of 70 random defects, by 0.55 eV on average (19% of those formation energies) and up to 1.3. After two, a third round did so in 8 of 50 others, by 0.47 eV on average (23% of those formation energies) and up to 1.0. A state with fewer than two unpaired electrons had our DFT code's light search for lower electronic states, and its standard one lowered none of 180 such states. In 139 defects, VASP's r²SCAN levels on the same structures differed by 0.02 eV on average (0.8% of the first layer's HSE06 gap). In 73 cases drawn at random, a wider search from another seed found a passivated form over 0.1 eV lower in r²SCAN for 21, by up to 3.44 eV (74% of its binding energy). In 69 cases, VASP's r²SCAN binding energy on the same structures differed by 0.03 eV on average (0.5%).", "notes": ["The passivated site is the clean stack's own, which was built round this H.", "In each charge the search preferred forms in which the passivant stays as a cap on that atom. One with other bonds can be lower.", "The lone interstitial: In HSE06's charge +1 it brings the new bonds Si55–H245 and Si67–H245. In HSE06's charge −1 it brings the new bond Si58–H245.", "Bare: At a level outside the gap of Si, one of the two charges would in time give its carrier to those bands. It stays at the defect here, since this thin cell's gap is wider or its own atoms hold it.", "With the passivant: No other charge was run, as no form had an orbital at the defect that could take one in that range. This cell can't show a shallow level."], "conventions": "Edges, levels and orbitals count from each functional's own valence edge of Si, where that layer comes nearest to the bare defect, though a lone interstitial inside that layer counts from the edge at its own place. A built-in field makes that edge vary with depth, which moves any energy that changes the charge. A binding energy is what it takes to remove the passivant, and a reaction energy is negative where passivation gives energy off. An energy at an edge or at mid-gap has the Fermi level there in Si, and each defect in its lowest held charge. Atoms keep their numbers in the clean stack, added ones follow those, and z runs across the layers. Each near atom is at its periodic image nearest the defect, so a bond may cross the cell's edge. An IAO charge is an atom's charge in our DFT code's intrinsic atomic orbitals.", "band_edges_eV": {"HSE06": {"Si": {"valence": 0.0, "conduction": 1.13}, "amorphous Si₂N₂O": {"valence": -1.78, "conduction": 3.23}}, "HISS": {"Si": {"valence": 0.0, "conduction": 1.41}, "amorphous Si₂N₂O": {"valence": -2.08, "conduction": 3.8}}, "TASK": {"Si": {"valence": 0.0, "conduction": 1.0}, "amorphous Si₂N₂O": {"valence": -1.65, "conduction": 3.64}}, "r²SCAN": {"Si": {"valence": 0.0, "conduction": 0.76}, "amorphous Si₂N₂O": {"valence": -1.43, "conduction": 2.64}}, "G₀W₀ from HSE06, in the bulk crystal, on HSE06's scale, with no like correction to the defect's levels": {"known_error": "G₀W₀'s edges aren't shown to be better than the hybrids'. It has no vertex terms or vibrations, its gap of Si is 1.41 eV, or 26% over the 1.12 measured at room temperature, and a start from r²SCAN made seven crystals' gaps 6 to 15% narrower.", "Si": {"valence": -0.55, "conduction": 0.86}}}, "binding_energy_eV": {"against a free H atom": {"with both in charge 0": {"HSE06": 3.29, "HISS": 3.36, "r²SCAN": 3.31}, "at the valence edge": {"HSE06": 3.29, "HISS": 3.28, "r²SCAN": 3.31}, "at mid-gap": {"HSE06": 3.29, "HISS": 3.36, "r²SCAN": 3.31}, "at the conduction edge": {"HSE06": 3.09, "HISS": 3.22, "r²SCAN": 3.22}}, "against interstitial H, as found at one place 8.4 Å into the Si": {"at the valence edge, where HSE06 gives that the charge +1": {"HSE06": 1.83, "r²SCAN": 1.99}, "at mid-gap, where HSE06 gives that the charge +1": {"HSE06": 2.39, "r²SCAN": 2.37}, "at the conduction edge, where HSE06 gives that the charge −1": {"HSE06": 2.18, "r²SCAN": 2.34}}}, "reaction_energy_at_mid-gap_eV": {"exchanging atoms with H₂ molecules": {"HSE06": -1.02, "HISS": -1.1, "r²SCAN": -0.98}}, "effect on the gap of Si": {"bare, it has a deep level in the gap; with the passivant, it is neutral across the gap": ["HSE06", "HISS", "r²SCAN"]}, "lowest_held_charges_as_the_Fermi_level_rises_through_that_gap": {"bare": {"HSE06": ["0", "−1"], "HISS": ["+1", "0", "−1"], "TASK": ["0", "−1"], "r²SCAN": ["0", "−1"]}, "passivated": {"HSE06": ["0"], "HISS": ["0"], "r²SCAN": ["0"]}}, "charge_transition_levels_eV": {"bare": {"+1/0": {"HSE06": -0.02, "HISS": 0.08, "TASK": -0.29, "r²SCAN": -0.28}, "0/−1": {"HSE06": 0.93, "HISS": 1.26, "TASK": 0.8, "r²SCAN": 0.67}}, "passivated": "No deep level was found."}, "agreement_of_the_functionals": {"spread_of_the_binding_energy_at_mid-gap": "0.07 eV, or 2% of HSE06's binding energy", "all_give_the_reaction_with_the_elements_one_sign": true, "all_give_one_effect_on_the_gap": true}, "bare_at_mid-gap_in_HSE06": [{"charge": "0", "net_spin_moment_mu_B": 1, "atoms": [{"atom": "Si8", "bonds_angstrom": {"Si16": 2.355, "Si17": 2.363, "Si2": 2.436}, "bond_angles_degrees": [107.9, 110.2, 112.4], "iao_charge": -0.03, "iao_charge_in_the_clean_stack": 0.11}], "largest_move_of_a_host_atom_angstrom": {"within 5 Å": 0.08, "beyond": 0.05}, "hirshfeld_spins": {"Si8": 0.55}, "hyperfine_couplings_MHz": [{"atom": "Si8", "isotope": "Si-29", "isotropic": -271.8, "principal_values": [-410.7, -203.6, -201.2]}, {"atom": "Si19", "isotope": "Si-29", "isotropic": -35.5, "principal_values": [-40.5, -33.5, -32.4]}, {"atom": "Si20", "isotope": "Si-29", "isotropic": -30.1, "principal_values": [-33.5, -29.1, -27.8]}, {"atom": "Si2", "isotope": "Si-29", "isotropic": -13.2, "principal_values": [-22.9, -9.0, -7.7]}], "localised_orbitals": [{"eV": -0.29, "spin": "up", "filling": 1.0, "share_on_the_near_atoms": 0.41, "largest_shares": {"Si8": 0.21}}, {"eV": 1.2, "spin": "down", "filling": 0.0, "share_on_the_near_atoms": 0.63, "largest_shares": {"Si8": 0.32, "Si2": 0.05}}], "included_correction_for_periodic_images_eV": 0.0}], "passivated_in_HSE06": [{"charge": "0", "net_spin_moment_mu_B": 0, "atoms": [{"atom": "Si8", "bonds_angstrom": {"H120": 1.474, "Si16": 2.363, "Si17": 2.378, "Si2": 2.437}, "bond_angles_degrees": [103.7, 107.4, 109.9, 110.4, 111.2, 114.2], "iao_charge": 0.11, "iao_charge_in_the_clean_stack": 0.11}, {"atom": "H120", "bonds_angstrom": {"Si8": 1.474}, "iao_charge": -0.09, "iao_charge_in_the_clean_stack": -0.09}], "distances_across_the_defect_angstrom": {"Si8–H120": 1.47}, "largest_move_of_a_host_atom_angstrom": {"within 5 Å": 0.0, "beyond": 0.0}, "included_correction_for_periodic_images_eV": 0.0, "near_atoms_angstrom": {"Si8": [0.2, -0.07, 0.71], "H120": [-0.2, 0.07, -0.71], "Si2": [2.64, -0.11, 0.6], "Si16": [-0.51, 1.81, 1.95], "Si17": [-0.65, -2.01, 1.79], "O244": [-1.31, -1.42, -2.12], "O240": [-2.93, -0.38, -0.21], "Si208": [-2.52, -0.39, -1.76], "O242": [0.2, 2.39, -2.09], "O226": [-2.12, 1.09, -2.26], "N144": [3.31, -0.44, -0.98], "Si181": [-1.0, 1.94, -3.09], "Si192": [2.85, -1.13, -2.5], "Si19": [1.37, 1.88, 3.31], "Si20": [1.2, -2.1, 3.3], "Si10": [3.17, 1.93, 1.73], "N160": [2.21, 0.1, -3.52], "Si11": [3.2, -1.89, 2.06], "Si205": [-1.01, -2.17, -3.53]}}], "hydrogen's_vibrations_in_r²SCAN": {"charge": "0", "stretches_with_only_that_bond's_atoms_moving_per_cm": [{"bond": "Si8–H120", "length_angstrom": 1.475, "with_H": {"harmonic": 2279, "anharmonic_fundamental": 2219}, "with_D": {"harmonic": 1640, "anharmonic_fundamental": 1609}}], "harmonic_modes_of_its_H_with_all_other_atoms_held_per_cm": [580, 681, 2248], "their_zero_point_energy_eV": {"H": 0.218, "D": 0.154}}, "run_times": ["r²SCAN relaxation in our DFT code, 30 runs (243 to 245 atoms): 37 to 671 s each on 16 vCPUs (AMD EPYC, Intel Xeon, Intel Xeon 6975P-C).", "search of the defect's forms with the learned potential PET-MAD, 4 runs (243 to 245 atoms): 284 to 442 s each on 16 vCPUs (AMD EPYC, Intel Xeon).", "r²SCAN single point with a search for lower states in our DFT code, 5 runs (243 to 244 atoms): 87 to 348 s each on 16 vCPUs (AMD EPYC, Intel Xeon).", "r²SCAN rough single points on the proposed forms in our DFT code, 6 runs (243 to 245 atoms): 64 to 182 s each on 16 vCPUs (AMD EPYC, Intel Xeon).", "HSE06 relaxation in our DFT code, 2 runs (244 atoms): 251 to 411 s each on 16 vCPUs (AMD EPYC, Intel Xeon 6975P-C).", "HSE06 single point with a search for lower states in our DFT code, 2 runs (243 to 244 atoms): 364 to 626 s each on 32 vCPUs (AMD EPYC).", "HSE06 relaxation in our DFT code, 3 runs (243 atoms): 19 to 23 s each on one H200.", "HSE06 single point with a search for lower states in our DFT code, 2 runs (243 atoms): 28 to 32 s each on one H200.", "HISS single point with a search for lower states in our DFT code, 3 runs (243 atoms): 45 to 62 s each on one H200.", "HISS single point with a search for lower states in our DFT code, 2 runs (244 atoms): 365 to 1,683 s each on 32 vCPUs (AMD EPYC, Intel Xeon).", "TASK single point with a search for lower states in our DFT code, 4 runs (243 to 244 atoms): 93 to 336 s each on 16 vCPUs (AMD EPYC, Intel Xeon).", "relaxations with a learned potential, and not DFT, 7 runs (244 to 245 atoms): 5 to 9 s each on one shared H100.", "HSE06 single point with a search for lower states in our DFT code, 4 runs (244 to 245 atoms): 33 to 44 s each on one H100.", "r²SCAN displacements of hydrogen in our DFT code (244 atoms): 472 s on 16 vCPUs (Intel Xeon).", "r²SCAN relaxation in our DFT code, 13 runs (245 atoms): 11 to 26 s each on one H100.", "r²SCAN single point with a search for lower states in our DFT code, 3 runs (245 atoms): 11 to 16 s each on one H100.", "HSE06 relaxation in our DFT code, 4 runs (245 atoms): 15 to 31 s each on one H100."]}